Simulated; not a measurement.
{"formula": "SrF3", "space_group": "Cmcm", "property": "electric field gradients and quadrupole couplings", "method": {"name": "r²SCAN", "program": "dft", "known_error": "In our tests on 74 crystals, none a known magnet or with a U, 83 quadrupole couplings lay typically 10% from the measured ones, but small ones can be far off, and in four salts with nearly degenerate d orbitals Fe's Mössbauer splittings were mostly 1.6 to 3 times too large."}, "notes": ["The gradients are for atoms at rest. Vzz is the tensor's principal value of largest size. A coupling is the size of eQVzz/h, for the isotope's tabulated quadrupole moment Q (Stone, IAEA, INDC(NDS)-0833, 2021). A site's number counts its element's sites in the structure's order.", "The gradients are those of the magnetic state, whose order, uneven filling of the orbitals or slight distortion can give a site a gradient or an asymmetry that the structure's symmetry forbids. Where it makes a site's atoms differ, the largest is given. An NQR line leaves out the hyperfine field of that order, which would split it.", "The remaining notes are on the crystal's structure and ground state.", "Where the moments lie on non-metals, the gap in r²SCAN can be far narrower than a hybrid functional's.", "r²SCAN can choose the wrong magnetic order, or give one to a crystal that really has none."], "caution": "The crystal's structure or ground state is in some doubt; see the notes after the results.", "values": {"sites": {"Sr": {"Vzz_1e21_V_per_m2": 4.87, "asymmetry": 0.51, "Vzz_axis": "along c", "isotope": "87Sr", "quadrupole_coupling_size_MHz": 36.0, "highest_NQR_line_MHz": 5.86}, "F1": {"Vzz_1e21_V_per_m2": 1.73, "asymmetry": 0.28}, "F2": {"Vzz_1e21_V_per_m2": 22.8, "asymmetry": 0.05}}}, "structure": {"cell": {"a": 4.284, "b": 6.989, "c": 7.662}, "sites": [["Sr", "4c", 0, 0.2305, 0.25], ["F", "4c", 0, 0.5733, 0.25], ["F", "8f", 0, 0.122, 0.5675]], "relaxed_in": "r²SCAN", "starting_structure": "a guess, made by putting other elements into another crystal's structure, and relaxing or resizing it with learned potentials"}, "ground_state": {"method": "r²SCAN", "program": "dft", "energy_above_hull_meV_per_atom": 58, "magnetic_order": "ferromagnetic", "kind_of_order_is_decided_in_this_method": false}, "notes_on_the_results": {"notes": ["The remaining notes are on the crystal's structure and ground state.", "The crystal's relaxation began in space group Pnma with 16 atoms in the primitive cell, and ended within 0.03 Å of the higher symmetry of space group Cmcm.", "Another structure of this formula, one from the Materials Project in space group P2_1/m, lies 10 meV per atom below the crystal.", "The magnetic order is undecided, since the lowest states are too close to rank with confidence."]}, "run_times": {"this_property": ["r²SCAN single point with electric field gradients (32 atoms, 90 k-points, spin-polarised): 6.3 min on 4 vCPUs (Intel Xeon)."]}}